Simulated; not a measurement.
{"what": "The passage of one Y atom through graphene with a six-atom hole (one ring) whose 6 rim atoms each carry one F.", "series": ["Metals through graphene with a six-atom hole (one ring) whose 6 rim atoms each carry one F (the metal changes)", "Y through openings in graphene (the opening changes)"], "method": "Plane-wave PAW DFT in our DFT code, with a smooth cutoff about 570 eV, Gaussian smearing of 0.05 eV, a dipole correction and a search for lower electronic states at each minimum and top. Structures, and every value that names no other method, are from r²SCAN+rVV10 on a shifted 2×2 k-mesh, at its own lattice constant. The values of HSE06+rVV10, rev-vdW-DF2, RPBE are single points at those structures, and not their own minima or saddles. HSE06's rVV10 has our DFT code's own fitted damping. RPBE has no dispersion. Each value under energies includes the change that r²SCAN+rVV10 gave on a shifted 4×4 k-mesh. The periodic cell is neutral, with one guest, and the sheet free-standing, with no substrate, metal film or field. Energies are static, with no zero-point or thermal terms, and with collinear spin and no spin–orbit coupling.", "search": "The learned potential PET-MAD-S 1.6 proposed the structures: it dropped the atom on up to ten spots of each face (or of one, where they're alike) and put it at 16 random places in the sheet, all within 2.3 Å of the defect's middle, and relaxed 1 way through, of which 1 had its minima relaxed in DFT. The minima and tops given here were then relaxed in r²SCAN+rVV10, with every atom free and the cell fixed, the tops by a climbing elastic band. The atom was also dropped into the widest channel in r²SCAN+rVV10 itself. The path is the lowest over all those hops, which may be joined through copies by symmetry. Hops that looked far lower than the highest weren't climbed. No path was tried on which the atom stays behind in place of one of the sheet's, so a lower route may exist.", "lab_check": "The barriers are unchecked, as we found no measured one for a metal's passage through a known opening. Against related measurements, mostly on supported sheets or bulk crystals, r²SCAN+rVV10 missed two of our marks. Taking a top under the free atom's energy plus 0.3 eV as passable, it gave 4 of 5 reported outcomes (3 of them inferred with DFT's help), but not the only one that was blocked, Au at bilayer silica. For K on graphene it gave a binding 46% (0.46 eV) stronger, and a height just over 7% lower, than those on graphite, against marks of 25% and 7%. It met our marks on 6 bond lengths in graphene's holes (1.2% off on average; 4 are EXAFS fits of N-doped carbon powders) and on adatoms' sites and magnetism (5 of 6 right, but not Co's site).", "known_errors": "The search can miss a lower path or minimum. A second one, with other random starts and twice the effort, moved 5 of 58 random cases' barriers by over 0.1 eV: one down by 0.4 eV (53%), and four up by 8 to 14%. Another learned potential led DFT to a barrier over 0.1 eV lower in 2 of 27 (by 4 to 5%), and to such a deeper minimum in 1 of 28 (by 7% of its binding). Cells about twice as large moved 10 barriers by 0.05 eV on average (1.5% of their mean, but 45% of the smallest), and their binding energies by up to 7%, though the cases that depend most on the k-mesh weren't among them. In 4 cases VASP, on the same structures, differed by up to 0.02 eV in the barrier (at most 8%) and up to 0.13 eV in the binding energy (29% of that one).", "definitions": "A minimum counts if the guest has pulled none of the sheet's atoms from its place and lies within 3.1 Å of the defect's axis, or else only where no other was found. A landing is the lowest such one that an atom dropped from that side relaxed into, which can lie within the sheet, or at which the proposed paths stopped at over 0.5 Å from the middle on that side, if the way from there has the same top. A barrier is the path's top over that landing, so it leaves out the energy to get away again afterwards. The binding energy is the free atom's and the empty sheet's, less that of the deepest minimum that counts, which needn't lie on the path. A height is over the sheet's middle plane, as that lies about the atom. The solid metal is hcp Y.", "empty_sheet": {"cell": "C66F6", "unstrained_lattice_constant_A": 2.455, "faces_are_alike": true, "widest_straight_channel_radius_to_the_nuclei_A": 1.74, "buckling_A": 0.48, "cell_moment_muB": {"r²SCAN+rVV10": 0.0, "HSE06+rVV10": 0.0, "rev-vdW-DF2": 0.0, "RPBE": 0.0}, "work_function_of_the_upper_face_eV": 4.32, "about": "This is the lowest form that was found from starts near the plain cut. One whose atoms have hopped to other sites could be lower.", "largest_move_as_the_opening_relaxed_A": 0.26}, "free_atom_moment_muB": {"r²SCAN+rVV10": 1.0, "HSE06+rVV10": 1.0, "rev-vdW-DF2": 1.0, "RPBE": 1.0}, "outcome": "A trap lies on the path, out of which the atom has to climb about 5.2 eV in r²SCAN+rVV10, more than the barrier from above. In r²SCAN+rVV10 the opening holds the atom 0.6 eV more tightly than the perfect sheet does, so getting away costs more than passing.", "energies": {"barrier_from_above_eV": {"r²SCAN+rVV10": 0.29, "HSE06+rVV10": 0.47, "rev-vdW-DF2": 0.25, "RPBE": 0.22}, "binding_energy_eV": {"r²SCAN+rVV10": 2.34, "HSE06+rVV10": 2.26, "rev-vdW-DF2": 2.27, "RPBE": 1.51}, "top_over_the_free_atom_eV": {"r²SCAN+rVV10": -2.05, "HSE06+rVV10": -1.79, "rev-vdW-DF2": -2.02, "RPBE": -1.29}, "deepest_minimum_over_the_solid_metal_eV": {"r²SCAN+rVV10": 1.99}, "top_over_the_solid_metal_eV": {"r²SCAN+rVV10": 2.28}, "deepest_minimum_over_an_adatom_on_the_perfect_sheet_eV": {"r²SCAN+rVV10": -0.59, "HSE06+rVV10": -0.57, "rev-vdW-DF2": -0.57, "RPBE": -0.56}, "top_over_an_adatom_on_the_perfect_sheet_eV": {"r²SCAN+rVV10": -0.3, "HSE06+rVV10": -0.1, "rev-vdW-DF2": -0.32, "RPBE": -0.34}}, "agreement": {"barrier_from_above": "The 4 functionals span 0.25 eV (86% of r²SCAN+rVV10's value), and agree on the sign.", "binding_energy": "The 4 functionals span 0.83 eV (35% of r²SCAN+rVV10's value), and agree on the sign.", "top_over_the_free_atom": "The 4 functionals span 0.76 eV (37% of r²SCAN+rVV10's value), and agree on the sign."}, "landing_from_above": {"height_A": 2.12, "nearest_neighbours_A": {"C": [2.2, 2.71, 2.71], "F": [2.3, 2.31]}, "guest_hirshfeld_moment_muB": 0.86, "guest_bader_charge_e": 1.28, "largest_move_of_a_sheet_atom_A": 0.36, "cell_moment_muB": {"r²SCAN+rVV10": 0.97, "HSE06+rVV10": 1.0, "rev-vdW-DF2": 0.91, "RPBE": 0.9}, "work_function_of_the_upper_face_eV": 3.56}, "top_of_the_path": {"height_A": 2.02, "nearest_neighbours_A": {"F": [2.14, 2.27], "C": [2.17, 2.59, 2.63]}, "guest_hirshfeld_moment_muB": 0.38, "guest_bader_charge_e": 1.61, "largest_move_of_a_sheet_atom_A": 0.53, "cell_moment_muB": {"r²SCAN+rVV10": 1.0, "HSE06+rVV10": 1.0, "rev-vdW-DF2": 0.8, "RPBE": 0.81}, "about_the_moments": "On the finer k-mesh r²SCAN+rVV10 gives the cell 0.75 μB, so these moments, and the splitting of any levels, come partly from the coarser one.", "work_function_of_the_upper_face_eV": 4.06, "energy_of_bending_the_sheet_alone_eV": 2.21}, "lower_minimum_with_an_atom_of_the_sheet_out_of_its_place": {"under_the_deepest_that_counts_eV": 5.49, "height_A": -0.99, "from_the_axis_A": 0.84, "nearest_neighbours_A": {"F": [2.0, 2.0, 2.42, 2.45, 2.63], "C": [2.42]}, "sheet_bonds_opened": ["C–F from 1.33 to 3.01 Å", "C–F from 1.33 to 3.32 Å"]}, "path": {"about": "From above to below, in r²SCAN+rVV10, without the finer mesh. Energies count from the landing from above, and the images' include the smearing's entropy.", "steps": [{"minimum_eV": 0.0, "height_A": 2.12, "nearest_neighbours_A": {"C": [2.2, 2.71, 2.71], "F": [2.3, 2.31]}}, {"hop": "a copy of another by symmetry", "top_eV": 0.28, "images_height_A": [2.12, 2.02, 1.91, 1.32, 0.69, 0.39], "images_eV": [0.01, 0.28, -1.49, -3.37, -4.67, -4.87], "images_cell_moment_muB": [0.9, 1.0, 1.0, 1.0, 0.0, 0.0]}, {"minimum_eV": -4.87, "height_A": 0.39, "nearest_neighbours_A": {"F": [1.98, 2.3, 2.3, 2.31, 2.31], "C": [2.35]}}, {"hop": "climbed", "top_eV": -4.52, "images_height_A": [0.39, 0.16, -0.04, -0.21, -0.39], "images_eV": [-4.88, -4.59, -4.52, -4.57, -4.87], "images_cell_moment_muB": [0, 0, 0, 0, 0]}, {"minimum_eV": -4.87, "height_A": -0.39, "nearest_neighbours_A": {"F": [1.98, 2.3, 2.3, 2.31, 2.31], "C": [2.35]}}, {"hop": "climbed", "top_eV": 0.28, "images_height_A": [-0.39, -0.69, -1.32, -1.91, -2.02, -2.12], "images_eV": [-4.87, -4.67, -3.37, -1.49, 0.28, 0.01], "images_cell_moment_muB": [0.0, 0.0, 1.0, 1.0, 1.0, 0.9]}, {"minimum_eV": 0.0, "height_A": -2.12, "nearest_neighbours_A": {"C": [2.2, 2.71, 2.71], "F": [2.3, 2.31]}}], "crosses_this_far_from_the_axis_A": 0.7, "higher_paths_tops_eV": [1.39]}, "structures": {"about": "Cartesian positions in Å, from r²SCAN+rVV10, of the guest and of 24 of the sheet's atoms about its way.", "cell": [[14.728, 0.0, 0.0], [-7.364, 12.755, 0.0], [0.0, 0.0, 14.0]], "empty": ["C -1.23 3.56 0.01", "C 0.00 2.94 0.24", "C 2.47 -2.84 0.01", "C 2.54 -1.47 0.24", "C 2.54 1.47 -0.24", "C 3.69 0.72 -0.01", "C 1.23 3.56 0.01", "C 2.47 2.84 -0.01", "C 1.23 4.97 -0.11", "C 3.69 -0.72 0.01", "C 4.92 -1.42 -0.11", "C 4.92 1.42 0.11", "C 3.69 3.55 0.11", "C -2.54 -1.47 0.24", "C -2.54 1.47 -0.24", "C -2.47 2.84 -0.01", "C 0.00 -2.94 -0.24", "C 1.23 -3.56 -0.01", "F -1.50 -0.87 0.82", "F -1.50 0.87 -0.82", "F 0.00 1.74 0.82", "F 1.50 0.87 -0.82", "F 1.50 -0.87 0.82", "F 0.00 -1.74 -0.82"], "landing_from_above": ["Y 1.79 1.03 2.08", "C -1.24 3.56 0.00", "C -0.02 2.97 0.26", "C 2.46 -2.85 -0.01", "C 2.57 -1.50 0.25", "C 2.43 1.40 0.00", "C 3.69 0.71 0.18", "C 1.23 3.57 0.16", "C 2.46 2.84 0.18", "C 1.23 4.98 -0.02", "C 3.71 -0.72 0.15", "C 4.93 -1.43 -0.02", "C 4.92 1.42 0.16", "C 3.68 3.55 0.16", "C -2.54 -1.47 0.22", "C -2.55 1.47 -0.27", "C -2.47 2.84 -0.05", "C 0.00 -2.94 -0.28", "C 1.22 -3.56 -0.06", "F -1.50 -0.87 0.81", "F -1.49 0.87 -0.83", "F -0.04 1.70 0.85", "F 1.68 0.97 -1.12", "F 1.45 -0.89 0.85", "F 0.00 -1.73 -0.84"], "top_of_the_path": ["Y 1.87 1.04 1.88", "C -1.24 3.55 0.02", "C -0.01 2.97 0.26", "C 2.46 -2.86 -0.08", "C 2.55 -1.48 0.00", "C 2.44 1.41 -0.19", "C 3.70 0.72 0.02", "C 1.23 3.56 0.14", "C 2.47 2.84 0.10", "C 1.23 4.98 0.01", "C 3.70 -0.71 0.00", "C 4.92 -1.43 -0.08", "C 4.92 1.42 0.07", "C 3.69 3.55 0.12", "C -2.55 -1.47 0.27", "C -2.55 1.46 -0.25", "C -2.48 2.84 -0.03", "C 0.00 -2.93 -0.27", "C 1.23 -3.57 -0.10", "F -1.51 -0.86 0.86", "F -1.51 0.86 -0.83", "F -0.03 1.67 0.81", "F 1.68 1.02 -1.30", "F 1.46 -0.90 1.06", "F 0.00 -1.70 -0.78"]}, "run_times": ["relaxation with r²SCAN+rVV10 in our DFT code (2 atoms): 4 s on 8 vCPUs (AMD EPYC).", "starting structures, relaxed by the learned potential PET-MAD-S 1.6 (72 atoms): 56 s on 4 vCPUs (AMD EPYC).", "r²SCAN+rVV10 relaxations in our DFT code, with searches for lower electronic states, 16 runs (72 to 73 atoms): 156 to 1,182 s each on 16 vCPUs (AMD EPYC, AMD EPYC 9755, Intel Xeon).", "a search for resting places and paths, by the learned potential PET-MAD-S 1.6 (73 atoms): 842 s on 8 vCPUs (AMD EPYC).", "r²SCAN+rVV10 climbing elastic band in our DFT code, with a search for lower electronic states at its top, 3 runs (73 atoms): 1,608 to 17,569 s each on 16 vCPUs (AMD EPYC 9755, Intel Xeon).", "single points in our DFT code, with searches for lower electronic states, by r²SCAN+rVV10, rev-vdW-DF2, RPBE, 4 runs (1 to 73 atoms): 62 to 1,772 s each on 16 vCPUs (AMD EPYC, Intel Xeon).", "HSE06+rVV10 single point in our DFT code, started from r²SCAN+rVV10's, with searches for lower electronic states, 3 runs (72 to 73 atoms): 31 to 44 s each on one H100.", "single points in our DFT code, with searches for lower electronic states, by r²SCAN+rVV10 (72 atoms): 231 s on 16 vCPUs (Intel Xeon).", "HSE06+rVV10 single point in our DFT code, started from r²SCAN+rVV10's, with searches for lower electronic states (1 atoms): 20 s on one H200.", "r²SCAN+rVV10 relaxation of the solid metal in our DFT code (2 atoms): 32 s on 8 vCPUs (AMD EPYC)."]}